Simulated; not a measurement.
{"formula": "KCaSmBr6", "space_group": "P-31c", "property": "band gap", "method": {"name": "HSE06, without phonons or spin–orbit coupling", "program": "our DFT code"}, "notes": ["Real 4f levels can lie within the gap, and absorb light below it.", "The remaining notes are on the crystal's structure and ground state.", "Sm is calculated as trivalent, with its 4f electrons held in the core, so their moment and levels are left out. Its PAW file is pslibrary's, regenerated with an added f projector that was set by agreement with VASP.", "Sm's empty 4f level may really lie below the conduction band, and narrow the gap."], "structure": {"cell": {"a": 7.411, "c": 13.602}, "sites": [["K", "2b", 0, 0, 0], ["Ca", "2c", "1/3", "2/3", 0.25], ["Sm", "2d", "2/3", "1/3", 0.25], ["Br", "12i", 0.0029, 0.3684, 0.6297]], "relaxed_in": "r²SCAN+rVV10", "starting_structure": "a calculated one from the Alexandria database"}, "values": {"band_gap_eV": 5.54, "gap_type": "indirect", "valence_top_at": "Γ", "conduction_bottom_at": "M", "least_direct_gap_eV": 5.6, "least_direct_gap_at": "M"}, "ground_state": {"method": "r²SCAN+rVV10", "program": "our DFT code", "energy_above_hull_meV_per_atom": 27, "band_gap_eV": 4.78, "magnetic_order_without_4f_moments": "none"}, "notes_on_the_results": {"on_the_method": {"known_error": "In our tests on ten ionic halides to which it gave 4 to 6 eV, HSE06 was 1.1 to 2.6 eV narrower than the measured band gap."}}, "run_times": {"this_property": ["Our DFT code, HSE06 single point with band energies (18 atoms, 12 k-points, bands at 3 k-points): 3.0 min on 16 vCPUs (Intel Xeon)."]}}